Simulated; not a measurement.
{"formula": "Sr3Ag2Sc2O5S2", "space_group": "I4/mmm", "property": "Seebeck coefficient against doping and temperature", "of": {"carriers": "electrons"}, "method": {"name": "Boltzmann equation at a constant relaxation time, on r²SCAN's bands with spin–orbit coupling", "program": "The DFT code and BoltzTraP2 26.3.1", "known_error": "In our only tests with gaps over 1 eV in r²SCAN, on three oxides and TiCoSb, whose gaps reach 2.2 eV, it fell short of all 14 measured coefficients, typically by a third. Our checks add no k-points between the lines that a note describes, so a value can occasionally be off by several times what they show, above all where many bands cross near an edge, as in a supercell."}, "notes": ["Each mass is that of one parabolic band with as many electrons and the same conductivity or Seebeck coefficient.", "The values without an axis are for grains of all orientations side by side.", "While one sign of carrier conducts, the coefficient depends on how the relaxation time changes with energy, and not on its length. The second set of values has scattering in proportion to the density of states, which in doped crystals missed measurements by more, nearly always falling short, and sometimes had the wrong sign.", "The highest power factor is sought among the dopings of 10¹⁷ to 10²¹ per cm³ that give the coefficient the carriers' own sign, and leave the Fermi level within 0.5 eV of the gap.", "Doping only moves the Fermi level in the static crystal's bands, which is crude at 10²¹ per cm³. Phonon drag and polarons are left out, and whether the crystal can be so doped or so heated isn't calculated.", "The remaining notes are on the crystal's structure and ground state.", "r²SCAN puts Cu's and Ag's filled d levels too high, so such a compound's gap is typically 0.8 to 1.5 eV too narrow, and can close."], "caution": "Some of these results are doubtful; see the notes after them.", "structure": {"cell": {"a": 4.109, "c": 27.168}, "sites": [["Ag", "4d", 0, 0.5, 0.25], ["Sr", "2a", 0, 0, 0], ["Sr", "4e", 0, 0, 0.1368], ["Sc", "4e", 0, 0, 0.4275], ["O", "2b", 0, 0, 0.5], ["O", "8g", 0, 0.5, 0.0816], ["S", "4e", 0, 0, 0.3136]], "relaxed_in": "r²SCAN", "starting_structure": "a calculated one from the Open Quantum Materials Database"}, "values": {"net_doping_per_cm3": [1e+18, 1e+19, 1e+20, 1e+21], "seebeck_coefficient_microvolt_per_K": {"300 K": [-416, -225, -80, null], "600 K": [-510, -314, -136, null], "900 K": [-560, -362, -174, null]}, "seebeck_coefficient_with_scattering_by_density_of_states_microvolt_per_K": {"300 K": [-358, -169, -44, null], "600 K": [-452, -258, -95, null], "900 K": [-508, -312, -133, null]}, "seebeck_coefficient_by_axis_microvolt_per_K": {"a": {"300 K": [-422, -232, -87, null], "600 K": [-519, -323, -143, null], "900 K": [-568, -371, -181, null]}, "c": {"300 K": [-391, -198, -28, null], "600 K": [-457, -260, -68, null], "900 K": [-494, -296, -99, null]}}, "conductivity_over_relaxation_time_1e18_per_ohm_m_s": {"300 K": [0.048, 0.47, 3.9, null], "600 K": [0.041, 0.4, 3.5, null], "900 K": [0.035, 0.35, 3.2, null]}, "conductivity_over_relaxation_time_by_axis_1e18_per_ohm_m_s": {"a": {"300 K": [0.058, 0.57, 5.1, null], "600 K": [0.052, 0.52, 4.8, null], "900 K": [0.047, 0.47, 4.4, null]}, "c": {"300 K": [0.03, 0.28, 1.4, null], "600 K": [0.018, 0.17, 1.1, null], "900 K": [0.012, 0.12, 0.8, null]}}, "undoped_seebeck_coefficient_microvolt_per_K": {"900 K": -450}, "undoped_seebeck_coefficient_with_scattering_by_density_of_states_microvolt_per_K": {"900 K": -972}, "undoped_seebeck_coefficient_by_axis_microvolt_per_K": {"a": {"900 K": -395}, "c": {"900 K": -1057}}, "undoped_conductivity_over_relaxation_time_1e18_per_ohm_m_s": {"900 K": 5.8e-05}, "undoped_conductivity_over_relaxation_time_by_axis_1e18_per_ohm_m_s": {"a": {"900 K": 7.9e-05}, "c": {"900 K": 1.4e-05}}, "undoped_carriers_of_each_sign_per_cm3": {"900 K": 1200000000000000.0}, "fermi_level_above_the_conduction_band_bottom_eV": {"300 K": [-0.06, 0.01, 0.12, null], "600 K": [-0.18, -0.06, 0.1, null], "900 K": [-0.32, -0.14, 0.07, null]}, "conductivity_mass_in_electron_masses": {"300 K": [0.58, 0.6, 0.73, null], "600 K": [0.69, 0.7, 0.8, null], "900 K": [0.79, 0.8, 0.88, null]}, "seebeck_mass_in_electron_masses": {"300 K": [0.55, 0.55, 0.6, null], "600 K": [0.57, 0.57, 0.57, null], "900 K": [0.56, 0.56, 0.55, null]}, "highest_power_factor_over_relaxation_time_1e10_W_per_m_K2_s": {"300 K": 2.9, "600 K": 6.6, "900 K": 9.7}, "doping_at_that_power_factor_per_cm3": {"300 K": 4e+19, "600 K": 7e+19, "900 K": 1e+20}, "seebeck_coefficient_at_that_power_factor_microvolt_per_K": {"300 K": -133, "600 K": -157, "900 K": -168}, "gap_of_these_bands_eV": 1.87}, "ground_state": {"method": "r²SCAN", "program": "dft", "energy_above_hull_meV_per_atom": 60, "magnetic_order": "none"}, "notes_on_the_results": {"notes": ["The bands have a gap of 1.87 eV, against a gap of 1.88 eV without spin–orbit coupling.", "The sums count the calculated bands' states within 1.2 eV of the band edges, with BoltzTraP2's limit on the Fermi function's argument (fd._FD_XMAX) set to 60. For the second set, our script finds the mean squared velocity at each energy in bins of 0.005 meV, on up to eight randomly shifted k-meshes.", "BoltzTraP2 interpolated the bands from 156 k-points that symmetry leaves distinct, and misses further points near the edges by about 2 meV. The crystal's lattice planes lie up to 13.6 Å apart, so each k-point near a band edge was put on a line of 12 across the zone, at right angles to those planes. As a check, the sums were repeated with lines of half as many, and with a Fourier series that is smoother from one line to the next, each time with other random shifts. That changes the given tables of Seebeck coefficients and conductivities by 1% or less, with a coefficient's size taken as at least 86 μV/K and at most 500.", "The undoped values hang on the gap, and the coefficient above all on the assumption that electrons and holes have the same relaxation time. At 900 K they hold only for a perfect crystal, since a real one's defects can outnumber so few carriers. At 300 and 600 K so few carriers cross the gap that they aren't given.", "A null Seebeck coefficient at one doping is where the Fermi level would lie over 0.5 eV beyond the gap, which wasn't calculated."]}, "run_times": {"this_property": ["r²SCAN+SOC single point with band energies, 2 runs (14 atoms, 49 k-points): 19 s (bands at 48 k-points) and 20 s (bands at 30 k-points) on 16 vCPUs.", "r²SCAN+SOC single point with band energies (14 atoms, 49 k-points, bands at 108 k-points): 2.4 min on 4 vCPUs (Intel Xeon).", "BoltzTraP2, band interpolation and Boltzmann transport, 3 runs (14 atoms, 8 bands): from 9 s (85 irreducible k-points) to 13 s (156 irreducible k-points) on 4 vCPUs (AMD EPYC), summing to 34 s.", "Together these used 22 vCPU-minutes."]}}